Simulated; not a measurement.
{"formula": "Fe5Al8", "space_group": "I-43m", "property": "dilute substitutional solute", "of": {"solute": "Cu"}, "method": {"name": "r²SCAN supercell, relaxed in a fixed cell and corrected for its strain", "program": "dft", "known_error": "In pure non-magnetic metals, plain r²SCAN missed 22 measured heats of solution by 0.13 eV on average and up to 0.5, 32 changes of volume by 0.6 Å³ and up to 3.8, with transition metals' the worst, and 18 bindings with a vacancy by 0.07 eV and up to 0.2, and all three heats at saturation were 0.3 to 0.7 eV too high; no compound was checked; no magnet was checked in this functional."}, "notes": ["One atom of Cu took the place of one of Al or Fe in an antiferromagnetic supercell of 104 atoms that repeats every 12.5 Å, and the atoms were relaxed in the fixed cell. Each of four unlike sites was calculated.", "An element's sites are numbered in the order in which the structure lists them.", "The remaining notes are on the crystal's structure and ground state.", "r²SCAN puts the magnetic metals Cr, Fe and Co too low in energy beside many of their compounds, so one that has been made can seem unstable, most of all where that element is among its competing phases.", "r²SCAN can give a metal moments that are too large, or that the real one lacks, and can choose the wrong order."], "structure": {"cell": {"a": 8.81}, "sites": [["Fe", "8c", 0.1688, 0.1688, 0.1688], ["Fe", "12e", 0.3593, 0, 0], ["Al", "8c", 0.3944, 0.3944, 0.3944], ["Al", "24g", 0.1893, 0.1893, 0.4621]], "relaxed_in": "r²SCAN", "starting_structure": "a calculated one from the Materials Project"}, "values": {"replaces": "Al", "site": ["Al", "8c", 0.3944, 0.3944, 0.3944], "heat_of_solution_from_its_element_eV": -0.48, "chemical_potential_of_the_replaced_atom_for_that_heat_from_its_element_eV": -0.25, "heat_of_solution_at_saturation_eV": -0.2, "change_of_volume_Å3_per_solute_atom": -1.7}, "ground_state": {"method": "r²SCAN", "program": "dft", "energy_above_hull_meV_per_atom": 44, "magnetic_order": "antiferromagnetic"}, "notes_on_the_results": {"notes": ["Its heat of solution on Al1 is −0.48 eV, counted from fcc Cu (space group Fm-3m), so dissolving it gives off heat. By these energies the host lies above a mixture of other phases, and so can't grow in equilibrium. The conditions that those would set stand in for its growth, with a chemical potential, counted from the element at 0 K, of −0.25 eV for Al. The heat would be −0.41 eV on Al2, 0.20 eV on Fe2 and 0.37 eV on Fe1. At saturation the heat on Al1 is −0.20 eV, with chemical potentials, counted from the elements at 0 K, of −0.28 eV for Cu and −0.25 eV for Al, in equilibrium with solid FeAl₂ (structure by analogy), solid Fe₃Al₄ (structure by analogy) and solid FeCu₂Al₄ (structure by analogy). That heat depends on how stable solid FeAl₂, solid Fe₃Al₄ and solid FeCu₂Al₄ really are, for which only a predicted structure was used. With little or no cost even then, it may dissolve far beyond the dilute limit, or form a compound that isn't listed. The host lies 44 meV per atom above its competing phases of other formulas, and is taken as level with them for the chemical potentials, which is a convention: setting them by the host and some of those phases could move a heat by many times that much.", "With the Cu on Al1, relaxing moves the nearest atoms: 6 Fe by 0.05 Å outwards on average; 6 Al by 0.03 to 0.28 Å inwards. The Cu ends 0.17 Å off the site, and as nearest neighbours has 6 Al at 2.47 Å and 6 Fe at 2.58 to 2.64 Å. By the cell's stress and the host's bulk modulus, each atom of Cu would shrink the crystal by 1.7 Å³, or 13% of a mean atom's volume. The Cu itself has next to no moment. The cell has a net moment of 0.41 μB.", "On Al2 the Cu would change the volume by −2.3 Å³, and has 5 Al at 2.43 to 2.46 Å and 6 Fe at 2.57 to 3.00 Å. On Fe2 it would change the volume by +0.8 Å³, and has 10 Al at 2.50 to 2.86 Å and 3 Fe at 2.62 to 2.72 Å. On Fe1 it would change the volume by +1.3 Å³, and has 9 Al at 2.54 to 2.62 Å and 3 Fe at 2.73 Å.", "No site between the atoms was calculated. Each cell was relaxed again after the Cu had been pushed 0.3 Å off its place, so that no symmetry could hold it. That gained no more than 0.02 eV. A lower form may still have been missed. Zero-point motion and the entropy of vibrations are left out."]}, "run_times": {"this_property": ["Choice of a supercell: 2 s on 16 vCPUs (AMD EPYC).", "r²SCAN single point (52 atoms, 250 k-points, spin-polarised): 65 s on 16 vCPUs (AMD EPYC).", "r²SCAN single point, 14 runs (spin-polarised): from 41 s (52 atoms, 250 k-points) to 8.1 min (104 atoms, 5×5×5 k-mesh) on 16 vCPUs, summing to 34 min.", "r²SCAN relaxation in a fixed cell, 12 runs (104 atoms, 16 k-points, spin-polarised): from 73 s (4 steps) to 3.5 min (5 steps) on 16 vCPUs (AMD EPYC), summing to 28 min.", "Together these used 17 vCPU-hours.", "Its runs, timed or not, include those on the perfect crystal, but not any shared ones behind its elements' energies and its competing phases."]}}